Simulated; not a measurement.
{"formula": "Sn3O4", "space_group": "Pbam", "property": "Mössbauer parameters", "of": {"nucleus": "119Sn"}, "method": {"name": "r²SCAN", "program": "dft", "known_error": "In our tests its isomer shifts missed 27 measured ones by 0.12 mm/s on average, and its splittings were typically a quarter off, and too large for tin(II)."}, "notes": ["The parameters are for atoms at rest. Velocities are for the γ ray of 23.87 keV. The splitting has the sign of eQVzz, for the excited level's tabulated quadrupole moment Q of −132 mb (Stone, IAEA, INDC(NDS)-0833, 2021). A site's number counts its element's sites in the structure's order.", "The isomer shift is against CaSnO₃ or SnO₂, from the density at the nucleus by a straight line that is fitted to the measured shifts of 27 sites. How well it ranks similar crystals hasn't been tested.", "Spin–orbit coupling is left out, which can move the gradients at and beside Sn. In our tests it moved some heavy elements' by next to nothing, and Bi's in Bi₂Se₃ by over half.", "The remaining notes are on the crystal's structure and ground state.", "The gap in r²SCAN is typically 20 to 30% too narrow, by our tests."], "caution": "The crystal's structure or ground state is in some doubt; see the notes after the results.", "values": {"sites": {"Sn1": {"isomer_shift_mm_per_s": 0.23, "quadrupole_splitting_mm_per_s": -0.79, "Vzz_1e21_V_per_m2": 9.29, "asymmetry": 0.44, "Vzz_axis": "at 77° to its shortest bond (to O)"}, "Sn2": {"isomer_shift_mm_per_s": 3.07, "quadrupole_splitting_mm_per_s": 1.66, "Vzz_1e21_V_per_m2": -19.2, "asymmetry": 0.49, "Vzz_axis": "at 51° to its shortest bond (to O)"}}, "mean_isomer_shift_mm_per_s": 2.13}, "structure": {"cell": {"a": 7.695, "b": 9.302, "c": 3.234}, "sites": [["Sn", "2a", 0, 0, 0], ["Sn", "4h", 0.1054, 0.3164, 0.5], ["O", "4g", 0.1682, 0.1726, 0], ["O", "4h", 0.1219, 0.8959, 0.5]], "relaxed_in": "r²SCAN", "starting_structure": "a guess, made by putting other elements into another crystal's structure, and relaxing or resizing it with learned potentials"}, "ground_state": {"method": "r²SCAN", "program": "dft", "energy_above_hull_meV_per_atom": 118, "magnetic_order": "none"}, "notes_on_the_results": {"notes": ["By Löwdin's projections, Sn1's valence shell holds 0.86 s and 1.48 p electrons, of which the p orbital along the axis of Vzz holds 0.48 electrons, and the two across it 0.50 each on average; Sn2's valence shell holds 1.63 s and 1.47 p electrons, of which the p orbital along the axis of Vzz holds 0.64 electrons, and the two across it 0.42 each on average. These counts move charge from anions to cations, so they compare only between sites with like neighbours, and to about 0.03 electron. In our tests such counts followed large changes of a gradient, but not always those of about 10%. In a few test crystals an s electron was worth about +3.6 mm/s of shift, and a p electron −0.4.", "The remaining notes are on the crystal's structure and ground state.", "Another structure of this formula, one built by analogy with a form of Pb₃O₄, in space group P4_2/mbc, lies 81 meV per atom below the crystal."]}, "run_times": {"this_property": ["r²SCAN single point with electric field gradients (14 atoms, 162 k-points): 13 s on 4 vCPUs (AMD EPYC).", "r²SCAN single point (14 atoms, 162 k-points): 18 s on 4 vCPUs (AMD EPYC).", "Together these used 2.1 vCPU-minutes."]}}